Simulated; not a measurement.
{"formula": "Ba2AgAl7", "space_group": "P-4m2", "property": "orbital make-up of the electronic states", "method": {"name": "r²SCAN, with Löwdin's projections of the states", "program": "our DFT code", "known_error": "In our tests on 61 crystals, our DFT code and VASP agreed within 0.05 eV on a centre and 1 point on a share nine times in ten, but another choice of orbitals often changes a share by 10 to 60% of itself, and typically moves a centre by 0.1 eV, or by 0.3 for an early metal's d and 0.7 for a metal's p."}, "notes": ["Our DFT code projects the states on free atoms' orbitals, made orthogonal by Löwdin's method, and our own script averages over energy, so counts and shares are approximate.", "A shell's centre is the mean energy of the middle 80% of its filled states, over all its element's atoms, and its marks are the means around their 10% and 90% points. Its count includes its share of the bonds, so a formally empty shell has one too.", "Energies are from the Fermi level, and states are counted down to −12 eV, or −17 for Ba 5p and Al 3p. A shell may have gaps between its marks, so its centre is a mean and needn't be a level. Weight in a distant band can pull a mark far out, and the centre too.", "Densities of states are of both spins, and are converged to about 5%, except beside narrow peaks and in dips. Those at the Fermi level are averaged over about 0.1 eV, so beside a steep edge they take in its tail.", "The rest of the states lies in shells that aren't named, such as most elements' outer s, or in no orbital, as between the atoms. Most metals' empty p shells aren't projected on, so their neighbours' counts and shares take in part of that weight.", "The empty d shell of Ba is projected on for the shares, and not for the counts.", "The d shell of Ba is wide enough to take in part of the neighbours' states, so its weight at the Fermi level can be too high.", "These states are calculated without spin–orbit coupling, which would split Ba 5p."], "structure": {"cell": {"a": 4.555, "c": 11.385}, "sites": [["Ba", "2g", 0, 0.5, 0.252], ["Ag", "1a", 0, 0, 0], ["Al", "1b", 0.5, 0.5, 0], ["Al", "1c", 0.5, 0.5, 0.5], ["Al", "1d", 0, 0, 0.5], ["Al", "2g", 0, 0.5, 0.6323], ["Al", "2g", 0, 0.5, 0.8731]], "relaxed_in": "r²SCAN", "starting_structure": "a calculated one from the Alexandria database"}, "values": {"filled_shells": {"Ba 5p": {"electrons_per_atom": 5.9, "centre_eV": -13.36, "lower_mark_eV": -13.5, "upper_mark_eV": -12.2}, "Ag 4d": {"electrons_per_atom": 9.8, "centre_eV": -5.12, "lower_mark_eV": -5.9, "upper_mark_eV": -4.2}, "Al 3p": {"electrons_per_atom": 2.4, "centre_eV": -2.63, "lower_mark_eV": -6.9, "upper_mark_eV": -0.5}}, "states_at_the_fermi_level_per_eV_per_atom": 0.35, "mean_states_per_eV_per_atom_in_ranges_from_the_fermi_level": {"−1.5 to 0 eV": 0.49, "−0.3 to 0 eV": 0.4, "0 to 0.3 eV": 0.28, "0 to 1.5 eV": 0.32}, "shares_at_the_fermi_level_percent": {"Al 3p": 62, "Ba 5d": 24, "Ag 4d": 2, "the rest": 12}, "states_at_the_fermi_level_per_eV_per_atom_of_its_element": {"Ba 5d": 0.42, "Ag 4d": 0.077, "Al 3p": 0.31}}, "ground_state": {"method": "r²SCAN", "program": "our DFT code", "energy_above_hull_meV_per_atom": 20, "magnetic_order": "none"}, "notes_on_the_results": {"notes": ["Within 1.5 eV of the Fermi level the density of states, per eV and atom and averaged over about 0.1 eV, is highest (0.63) at −1.45 eV. It stays above half of that from −2.83 to +0.03 eV, which reaches beyond those 1.5 eV. Within 1.5 eV of the Fermi level it is lowest (0.19) at +0.75 eV."]}, "run_times": {"this_property": ["Our DFT code, r²SCAN single point with density of states, 2 runs (10 atoms, 192 k-points, 1,350-point k-mesh for the density of states): 22 to 26 s each on 16 vCPUs (AMD EPYC).", "Of these, the runs added for the analysis of the shells (methods run: r²SCAN) used 5.9 vCPU-minutes.", "Of these, the runs added for the analysis of the Fermi level (methods run: r²SCAN) used 6.9 vCPU-minutes.", "A calculation may also rest on runs that weren't added for it."]}}